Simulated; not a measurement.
{"formula": "CaZrPd2", "space_group": "P4/mmm", "property": "Bader charges", "method": {"name": "r²SCAN, with Bader's analysis of the density", "program": "our DFT code", "known_error": "In our tests on over 100 crystals, our DFT code's and VASP's mean charges of an element differed by 0.01 e in the median, and by about 0.3 e at most, in perchlorates, where our DFT code's match a calculation with all the electrons."}, "notes": ["A Bader charge is not an oxidation state: in a salt it's usually smaller, and in an alloy it also counts how the atoms share the space.", "Our own script averages the atoms' charges, and gives any maximum of the density on a bond between two like atoms of a non-metal or metalloid to those atoms.", "Electrons between the atoms, as in an electride, count as an atom's unless the density has a maximum there."], "structure": {"cell": {"a": 3.395, "c": 7.153}, "sites": [["Ca", "1a", 0, 0, 0], ["Zr", "1b", 0, 0, 0.5], ["Pd", "2h", 0.5, 0.5, 0.296]], "relaxed_in": "r²SCAN", "starting_structure": "a calculated one from the Open Quantum Materials Database"}, "values": {"mean_charges_e": {"Ca": 1.34, "Zr": 1.66, "Pd": -1.5}, "mean_basin_volumes_Å3": {"Ca": 14.5, "Zr": 14.0, "Pd": 27.0}}, "ground_state": {"method": "r²SCAN", "program": "our DFT code", "energy_above_hull_meV_per_atom": 1, "magnetic_order": "none"}, "run_times": {"this_property": ["Our DFT code, r²SCAN single point with Bader charges (4 atoms, 2,560 k-points): 14 s on 4 vCPUs (AMD EPYC)."]}}